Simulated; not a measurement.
{"material": "amorphous SiO₂/largely crystalline HfO₂ with an oxide layer of 50% Na and 50% Ti", "family": "dipole layers between amorphous silica and largely crystalline hafnia", "design": {"dopant": "Ti", "codopant": "Na", "share": 50}, "added_cations_1e14_per_cm2": {"Na": 3.63, "Ti": 3.63}, "method": "Learned potentials made this structure. NEP89 quenched the two films, and PET-MAD relaxed them, and then, with every mass set to 25 u, melted the middle of the stack at 5000 K, held it at 3200 K for 4.5 ps, cooled it to 1400 K in 9 ps and then to 100 K, and relaxed it. r²SCAN at 500 eV (PAW, Γ point, dipole correction) then relaxed it for up to 12 steps, towards 0.12 eV/Å. Atoms tagged 0 stayed where the potentials put them, and those tagged 2 moved as one body. The undoped stacks' and crystalline oxides' values were calculated beforehand in the DFT code, with the same PAW files. A threshold shift is the vacuum step of a blank, which is the same stack with a layer of HfO₂, less this stack's.", "check_against_measurements": "This method missed its check: for six elements, differences between mean shifts were 0.32 V off, where 0.25 was allowed and predicting no change gives 0.44. That supports a large change's direction, and not its size. The other quantities are unchecked. No measured shift was compared for Na. Measured with Ti alone, in other stacks: about +0.25 V for 1 nm of its oxide (Maeng et al., Applied Physics Letters 96, 082905, 2010).", "limits": "There is no silicon channel, gate metal or fixed charge, and the layer was put at the interface by hand. The potentials have no explicit long-range electrostatics. PET-MAD's energies favour large dipoles more than r²SCAN's do, so it probably exaggerates differences between layers. The slab's free faces can set its gap. The melt's height is fixed by an assumed volume for each oxide, which the added thickness mostly repeats.", "note": "This is one small glass. Its step scatters from glass to glass by 0.6 to 1.2 V, depending on the layer, so only the mean of many is a prediction. A state's shares are as the DFT code divides it among the atoms, and another division would give other shares.", "zero_of_the_shifts": "The blank only adds HfO₂ to HfO₂, which should shift nothing, yet its vacuum step lies 0.26 ± 0.05 V from that of the stack with no layer, for an unknown cause. So the zero of these shifts is unsure by about that much, and those from the blank were mostly more negative than the measured ones.", "threshold_shift_of_all_cells_V": {"mean": -0.97, "standard_error": 0.075, "cells": 127, "mean_from_the_stack_with_no_layer": -0.704}, "r2SCAN": {"vacuum_step_hafnia_less_silica_eV": -1.47, "slab_gap_eV": 3.058, "highest_filled_state_shares": {"Si": 0.01, "O": 0.94, "Hf": 0.01, "Ti": 0.03, "Na": 0.01}, "lowest_empty_state_shares": {"Si": 0.0, "O": 0.22, "Hf": 0.04, "Ti": 0.74, "Na": 0.0}, "threshold_shift_V": 0.097, "largest_force_left_eV_per_angstrom": 0.117, "dopants": {"Na": {"effective_coordination_number": 4.15, "oxygen_bond_angstrom": 2.383, "share_of_its_oxygens_on_Si": 0.75, "share_of_its_oxygens_on_Hf": 0.56}, "Ti": {"effective_coordination_number": 4.95, "oxygen_bond_angstrom": 1.92, "share_of_its_oxygens_on_Si": 0.28, "share_of_its_oxygens_on_Hf": 0.61}}, "Si_O_Si_bridges": 39, "oxygens_on_one_Si": 19, "O_O_bonds": 0}, "structure_from_the_learned_potentials": {"cell_angstrom": [10.5, 10.5, 28.0], "elements": "Si Si Si O Si O Si O O O O Si Si Si Si O O Si O Si Si O O Si O Si O O Si O O Si O Si O Si Si O Si Si Si O O O O O O O O Si O O O O Si O O O O O O O O O O O O O O O O O O Hf Hf O O O O O O O O O Hf O O O O O O O O Hf O O O Hf O Hf O O Hf O Hf Hf Hf O O O Hf O O Hf Hf O O Hf O O Hf Hf O O O Hf Hf O O Hf Hf O Hf O O O O Hf Hf O O Hf O O Ti O O O Ti Na O O O O Na Ti Ti Na O O Na O", "tags": "101111000111011101011101101001101000010001110000010101001001000001010111211112112111222122212111221211221122222222112222112121111211212112121221111111111111111111", "positions_angstrom": [[3.769, 5.997, 10.917], [4.583, 10.281, 5.948], [7.247, 6.334, 10.684], [9.756, 8.371, 10.478], [9.635, 1.386, 11.088], [8.369, 3.702, 9.838], [7.96, 3.932, 8.334], [3.571, 0.845, 5.19], [2.392, 4.998, 7.452], [3.414, 2.533, 11.128], [6.073, 6.702, 9.574], [5.997, 5.137, 17.928], [2.43, 1.911, 5.707], [7.016, 0.028, 15.495], [4.709, 3.102, 10.293], [2.797, 0.702, 9.551], [4.439, 0.126, 7.551], [2.461, 5.039, 13.524], [9.932, 1.533, 7.207], [7.553, 3.436, 11.177], [2.241, 1.4, 10.906], [4.523, 7.202, 11.668], [4.771, 2.489, 8.729], [2.87, 10.438, 13.548], [6.103, 2.632, 11.065], [3.667, 1.329, 8.353], [3.101, 6.536, 9.557], [2.744, 3.464, 5.279], [8.448, 7.494, 6.505], [7.275, 5.112, 19.172], [3.301, 1.358, 14.204], [3.612, 7.319, 6.236], [2.651, 5.352, 11.945], [7.721, 10.218, 5.767], [0.664, 5.128, 5.587], [2.115, 6.365, 8.284], [6.062, 6.389, 7.974], [3.773, 4.414, 14.362], [2.249, 4.91, 5.828], [8.604, 1.15, 8.06], [9.87, 1.815, 5.603], [4.627, 4.688, 10.405], [9.65, 0.098, 12.025], [8.592, 6.236, 9.78], [9.361, 3.34, 5.266], [0.924, 1.578, 5.138], [7.606, 2.42, 7.876], [9.434, 7.773, 7.783], [8.337, 8.736, 5.465], [9.765, 7.272, 9.296], [4.711, 6.505, 7.114], [7.256, 7.496, 11.774], [7.852, 10.403, 7.38], [0.696, 1.918, 10.86], [9.651, 4.77, 6.009], [9.295, 4.494, 7.582], [0.668, 6.471, 9.03], [6.132, 10.405, 5.422], [3.072, 6.178, 5.179], [3.974, 2.648, 16.892], [4.128, 8.732, 5.649], [7.008, 7.414, 7.199], [8.808, 6.131, 5.675], [6.715, 4.896, 7.964], [2.352, 7.602, 7.245], [4.156, 9.464, 13.355], [8.712, 0.802, 5.024], [2.368, 0.242, 12.001], [2.51, 1.845, 7.334], [8.996, 0.981, 9.628], [7.152, 4.949, 11.616], [5.465, 6.96, 14.167], [8.697, 1.631, 22.903], [3.232, 6.899, 18.821], [5.793, 8.696, 17.49], [1.386, 3.925, 13.97], [6.119, 1.395, 15.393], [8.667, 3.382, 20.949], [7.243, 1.636, 19.017], [4.973, 5.137, 16.591], [1.012, 8.617, 22.976], [2.114, 8.508, 19.204], [4.691, 5.114, 19.072], [6.641, 3.592, 17.495], [4.822, 5.12, 21.433], [8.701, 8.624, 22.912], [8.664, 10.371, 20.957], [10.253, 8.64, 15.988], [5.941, 3.373, 21.136], [3.451, 1.624, 22.915], [8.67, 6.882, 20.947], [1.923, 1.739, 18.857], [0.697, 6.876, 21.147], [3.139, 3.353, 18.714], [1.55, 10.189, 17.461], [1.748, 3.762, 17.11], [3.453, 8.615, 22.903], [7.411, 6.873, 22.529], [6.245, 9.106, 15.469], [10.077, 5.128, 21.434], [4.498, 1.757, 19.278], [1.706, 6.644, 17.367], [7.406, 3.377, 22.529], [3.418, 6.853, 20.955], [8.335, 6.871, 18.853], [4.078, 6.408, 15.383], [10.077, 8.623, 21.446], [3.412, 10.376, 20.958], [3.412, 3.364, 20.949], [3.451, 5.111, 22.909], [10.078, 1.625, 21.441], [1.01, 1.626, 22.971], [1.008, 5.126, 22.967], [7.409, 10.375, 22.537], [10.334, 10.359, 15.163], [2.033, 5.083, 19.209], [0.689, 3.375, 21.15], [2.162, 10.371, 22.546], [6.262, 8.621, 22.961], [0.69, 10.373, 21.163], [5.679, 1.636, 17.539], [2.5, 2.822, 15.333], [6.256, 5.124, 22.958], [9.647, 0.444, 17.187], [8.698, 5.132, 22.9], [8.357, 3.359, 18.89], [8.47, 10.483, 18.813], [7.102, 0.027, 17.194], [7.367, 8.703, 18.852], [2.161, 6.867, 22.54], [0.625, 8.367, 17.721], [9.815, 8.671, 19.229], [4.82, 1.625, 21.439], [0.868, 1.637, 15.736], [6.258, 1.63, 22.962], [9.803, 1.625, 19.336], [9.832, 5.057, 19.388], [4.829, 8.619, 21.436], [3.037, 10.36, 18.821], [5.936, 10.374, 21.152], [4.074, 7.617, 16.991], [2.161, 3.371, 22.538], [5.943, 6.87, 21.138], [4.637, 8.502, 19.306], [0.575, 5.109, 17.959], [6.625, 6.688, 17.577], [9.535, 8.332, 13.354], [8.422, 0.217, 14.759], [8.595, 8.971, 12.103], [10.493, 6.829, 14.752], [6.833, 9.628, 12.691], [9.842, 3.406, 17.493], [1.543, 9.801, 14.178], [2.292, 6.45, 14.333], [5.608, 1.014, 13.005], [0.412, 1.77, 17.632], [5.559, 8.254, 12.875], [0.985, 8.809, 11.967], [9.746, 6.527, 17.452], [8.625, 2.456, 11.908], [5.88, 3.678, 15.11], [4.532, 10.382, 17.486]]}, "structure_after_r2SCAN": {"cell_angstrom": [10.5, 10.5, 28.0], "elements": "Si Si Si O Si O Si O O O O Si Si Si Si O O Si O Si Si O O Si O Si O O Si O O Si O Si O Si Si O Si Si Si O O O O O O O O Si O O O O Si O O O O O O O O O O O O O O O O O O Hf Hf O O O O O O O O O Hf O O O O O O O O Hf O O O Hf O Hf O O Hf O Hf Hf Hf O O O Hf O O Hf Hf O O Hf O O Hf Hf O O O Hf Hf O O Hf Hf O Hf O O O O Hf Hf O O Hf O O Ti O O O Ti Na O O O O Na Ti Ti Na O O Na O", "tags": "101111000111011101011101101001101000010001110000010101001001000001010111211112112111222122212111221211221122222222112222112121111211212112121221111111111111111111", "positions_angstrom": [[3.844, 6.019, 10.919], [4.583, 10.281, 5.948], [7.285, 6.329, 10.659], [9.853, 8.362, 10.437], [9.661, 1.365, 11.073], [8.382, 3.701, 9.836], [7.96, 3.932, 8.334], [3.571, 0.845, 5.19], [2.392, 4.998, 7.452], [3.39, 2.64, 11.081], [6.109, 6.719, 9.565], [6.584, 5.206, 17.958], [2.43, 1.911, 5.707], [7.586, 0.067, 15.571], [4.721, 3.132, 10.272], [2.808, 0.72, 9.57], [4.439, 0.126, 7.551], [2.814, 5.091, 13.651], [9.932, 1.533, 7.207], [7.564, 3.429, 11.168], [2.255, 1.478, 10.897], [4.645, 7.2, 11.655], [4.771, 2.489, 8.729], [3.161, 10.552, 13.494], [6.109, 2.649, 11.051], [3.667, 1.329, 8.353], [3.078, 6.535, 9.594], [2.744, 3.464, 5.279], [8.448, 7.494, 6.505], [7.852, 5.182, 19.251], [3.699, 1.427, 14.184], [3.612, 7.319, 6.236], [2.838, 5.368, 12.057], [7.721, 10.218, 5.767], [0.664, 5.128, 5.587], [2.115, 6.365, 8.284], [6.062, 6.389, 7.974], [4.2, 4.496, 14.418], [2.249, 4.91, 5.828], [8.604, 1.15, 8.06], [9.87, 1.815, 5.603], [4.687, 4.722, 10.348], [9.772, 0.067, 11.982], [8.629, 6.224, 9.771], [9.361, 3.34, 5.266], [0.924, 1.578, 5.138], [7.606, 2.42, 7.876], [9.434, 7.773, 7.783], [8.337, 8.736, 5.465], [9.797, 7.256, 9.277], [4.711, 6.505, 7.114], [7.338, 7.528, 11.709], [7.852, 10.403, 7.38], [0.698, 1.956, 10.833], [9.651, 4.77, 6.009], [9.295, 4.494, 7.582], [0.663, 6.421, 8.991], [6.132, 10.405, 5.422], [3.072, 6.178, 5.179], [4.566, 2.719, 16.952], [4.128, 8.732, 5.649], [7.008, 7.414, 7.199], [8.808, 6.131, 5.675], [6.715, 4.896, 7.964], [2.352, 7.602, 7.245], [4.429, 9.602, 13.18], [8.712, 0.802, 5.024], [2.438, 0.392, 12.057], [2.51, 1.845, 7.334], [8.994, 0.969, 9.625], [7.189, 4.956, 11.612], [5.708, 7.161, 14.195], [9.301, 1.691, 22.984], [3.835, 6.959, 18.917], [6.396, 8.742, 17.563], [1.802, 3.952, 14.179], [6.662, 1.416, 15.458], [9.271, 3.442, 21.03], [7.833, 1.696, 19.114], [5.58, 5.23, 16.597], [1.616, 8.677, 23.058], [2.676, 8.53, 19.309], [5.279, 5.166, 19.104], [7.227, 3.656, 17.562], [5.426, 5.18, 21.514], [9.305, 8.684, 22.994], [9.268, 10.431, 21.038], [10.732, 8.692, 16.1], [6.545, 3.433, 21.218], [4.055, 1.684, 22.996], [9.274, 6.942, 21.029], [2.523, 1.75, 18.913], [1.301, 6.936, 21.229], [3.747, 3.393, 18.802], [2.234, 10.114, 17.435], [2.298, 3.764, 17.248], [4.057, 8.675, 22.984], [8.015, 6.933, 22.611], [6.838, 9.14, 15.6], [10.681, 5.188, 21.516], [5.104, 1.845, 19.354], [2.344, 6.664, 17.423], [8.01, 3.437, 22.61], [4.022, 6.913, 21.036], [8.937, 6.933, 18.933], [4.479, 6.463, 15.494], [10.681, 8.683, 21.527], [4.016, 10.436, 21.04], [4.016, 3.424, 21.031], [4.055, 5.171, 22.99], [10.682, 1.685, 21.523], [1.614, 1.686, 23.053], [1.612, 5.186, 23.048], [8.013, 10.435, 22.618], [10.878, 10.463, 15.388], [2.626, 5.132, 19.307], [1.293, 3.435, 21.232], [2.766, 10.431, 22.628], [6.866, 8.681, 23.042], [1.294, 10.433, 21.244], [6.271, 1.688, 17.616], [3.044, 2.869, 15.412], [6.86, 5.184, 23.04], [10.276, 0.526, 17.34], [9.302, 5.192, 22.981], [8.908, 3.431, 18.989], [9.064, 10.541, 18.905], [7.721, 0.114, 17.268], [7.962, 8.768, 18.94], [2.765, 6.927, 22.621], [1.227, 8.381, 17.771], [10.418, 8.72, 19.295], [5.424, 1.685, 21.52], [1.444, 1.71, 15.899], [6.862, 1.69, 23.043], [10.394, 1.727, 19.433], [10.418, 5.128, 19.475], [5.433, 8.679, 21.518], [3.615, 10.359, 18.875], [6.54, 10.434, 21.234], [4.67, 7.669, 17.097], [2.765, 3.431, 22.619], [6.547, 6.93, 21.22], [5.215, 8.566, 19.395], [1.176, 5.167, 18.06], [7.25, 6.745, 17.639], [9.759, 8.154, 13.252], [8.998, 0.248, 14.84], [8.79, 8.911, 12.096], [10.785, 6.899, 14.812], [7.104, 9.61, 12.782], [10.384, 3.502, 17.577], [1.922, 9.86, 14.24], [2.672, 6.491, 14.474], [5.956, 1.006, 13.161], [0.984, 1.951, 17.762], [5.765, 8.29, 12.784], [1.139, 8.886, 11.955], [10.364, 6.569, 17.541], [8.622, 2.422, 11.897], [6.391, 3.711, 15.162], [5.148, 10.438, 17.594]]}, "run_times": ["melt and quench of 2 cells with the learned potential PET-MAD, 64 runs (162 atoms): 1,758 to 5,861 s each on 4 vCPUs (AMD EPYC, Intel Xeon).", "r²SCAN relaxation, 127 runs (162 atoms): 90 to 885 s each on 16 vCPUs (AMD EPYC, Intel Xeon).", "HSE06 single point, 4 runs (162 atoms): 445 to 780 s each on 16 vCPUs (AMD EPYC, Intel Xeon)."]}